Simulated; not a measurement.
{"formula": "CaPd3O4", "space_group": "Pm-3n", "property": "band gap", "method": {"name": "HSE06, without phonons or spin–orbit coupling, but for the values that name the coupling", "program": "dft", "known_error": "We have no test on such crystals, and in our tests on nine compounds of Pd, Pt or Ir without moments, none an oxide, fluoride or chloride, HSE06 missed the measured gap by 0.3 eV on average, either way."}, "notes": ["The change that spin–orbit coupling makes to the gap is from HSE06 made self-consistent with it."], "caution": "The crystal's structure or ground state is in some doubt; see the notes after the results.", "structure": {"cell": {"a": 5.762}, "sites": [["Ca", "2a", 0, 0, 0], ["Pd", "6c", 0.25, 0, 0.5], ["O", "8e", 0.25, 0.25, 0.25]], "relaxed_in": "r²SCAN", "starting_structure": "a measured one from the Crystallography Open Database"}, "values": {"band_gap_eV": 0.34, "gap_type": "direct", "valence_top_at": "Γ", "conduction_bottom_at": "Γ", "least_direct_gap_eV": 0.34, "band_gap_with_spin_orbit_eV": 0.26, "least_direct_gap_with_spin_orbit_eV": 0.26}, "measured": ["Measured: band gap 0.25 eV (cubic NaPt3O4-type, ceramic, transport measurements).", "Measured: band gap 0.12 eV (NaPt3O4-type, optical spectroscopy)."], "ground_state": {"method": "r²SCAN", "program": "dft", "energy_above_hull_meV_per_atom": 0, "band_gap_eV": 0.0, "magnetic_order": "none"}, "notes_on_the_results": {"notes": ["The remaining notes are on the crystal's structure and ground state.", "The ground state's bands, in r²SCAN, touch or overlap only slightly, and that functional can close a real gap."]}, "run_times": {"this_property": ["HSE06 single point with band energies, 3 runs (16 atoms, 5×5×5 k-mesh): from 39 s (bands at 3 k-points) to 45 s (bands at 5 k-points) on 16 vCPUs (AMD EPYC), summing to 2.1 min.", "HSE06 single point (16 atoms, 5×5×5 k-mesh): 26 s on 16 vCPUs (AMD EPYC).", "r²SCAN+SOC single point with band energies (16 atoms, 128 k-points, with a search for the band edges over many further k-points): 13 s on 16 vCPUs (AMD EPYC).", "HSE06+SOC single point with band energies, 3 runs (16 atoms, 5×5×5 k-mesh): from 2.8 min (bands at 1 k-point) to 4.4 min (bands at 3 k-points) on 32 vCPUs (AMD EPYC), summing to 10 min.", "Together these used 6.2 vCPU-hours."]}}